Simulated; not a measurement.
{"compound": "Zn(C9H16NO2)2", "formula": "C18H32N2O4Zn", "g_per_mol": 405.8, "ligands_with_charges_guessed_from_their_bond_lengths": {"C9H16NO2": "COCCCN=C(C)C=C(C)[O-], bound by 1 N and 1 O"}, "crystal": "The start is a measured structure (at 106 K, O' Donoghue et al., 2016, doi:10.1039/c6dt03571j; COD 7041043). As it's used here, it's in P2/c and is made of molecules, with 2 C18H32N2O4Zn in a primitive cell.", "method": "Plane-wave PAW DFT in VASP 6.6.1, at 520 eV, without spin–orbit coupling. rev-vdW-DF2 relaxed the crystal, with its cell and in its starting symmetry unless a mode at Γ proved clearly unstable, and the free molecule. r²SCAN-D4, r²SCAN+rVV10 and, in all but the dearest crystals, PBE0-D4 are single points on those structures. The compound is taken to stay this crystal and to evaporate whole: melting, other crystal forms, the loss of a ligand and decomposition weren't calculated, so a value doesn't show that it can be sublimed. Each molecule is in a cube that keeps it over 9 Å from its images, with a dipole correction. The crystal's k-mesh is 3×2×1 for its energies, in a primitive cell of 5.4×10.1×17.4 Å, and repeats over at least 10.5 Å for its relaxation. PBE0's exact exchange is cut off at 7 Å in both phases. No larger or smaller molecule was tried in the vapour. Every method shares rev-vdW-DF2's harmonic vibrations. The crystal has no thermal expansion or disorder, which overstates the entropy of sublimation and the pressure. The gas is ideal, with one conformer and any mirror image. Above its melting point the real pressure is the liquid's, which is lower. The vibrations come from finite differences, of 0.007 Å in the gas and 0.015 Å in the crystal, in a cell of 228 atoms at one k-point, with Phonopy and no dipole–dipole correction. Imaginary modes count as real, and none as under 8 cm⁻¹. By our own approximation, each group that can turn has a weak further spring, so that its entropy tends to a free rotor's and doesn't grow without limit.", "known_errors": ["In a check against measurements, rev-vdW-DF2 met our marks for enthalpies and temperatures, but missed our mark for changes between like compounds. They're mostly halides, carbonyls, cyclopentadienyls and β-diketonates, with no amide or alkoxide. Some vibrations, single points and gases' shapes were redone after its first scores.", "On 69 measured crystals the enthalpy's mean error was 13% in rev-vdW-DF2, 13% in r²SCAN-D4, 19% in r²SCAN+rVV10 and 11% in PBE0-D4, with biases of +8%, +3%, +17% and +3%. Part of that is the measurements', as two of one compound differ by 13% on average, in the 39 that have several. In rev-vdW-DF2 the change between 92 like pairs was off by 14 kJ/mol (81% of its mean size), with the right sign in 40 of the 53 changes of 10 kJ/mol or more.", "On 29, the kelvins at which a measured pressure is reached were off by 8%, 12%, 8% and 12%, in that order of methods, and the pressures by a mean 1.0, 1.6, 1.0 and 1.7 powers of ten. For the 16 metal-organics, hypothetical packings included, log10 of the calculated pressure over the measured one averaged +1.2, +1.9, +0.1 and +2.4, and 9 M(acac)3's entropies of sublimation were 12 to 20% too high, which r²SCAN+rVV10's high enthalpies offset.", "Hypothetical packings were off by 24% in 25 enthalpies and 15% in 6 temperatures, in rev-vdW-DF2. The worst temperature, ZrBr4's, was off by -44%.", "A second DFT program, our DFT code, repeated 44 early crystals' static energies on the same structures. It differed by a mean 1.5% in r²SCAN+rVV10, but was always lower in rev-vdW-DF2: by 4 to 7% for compounds with carbon, and by up to 18% for halides.", "In small crystals, 680 eV (six tested) or finer grids (five) moved the static energies by 0.6% at most. Another 3 Å on the least vacuum and the mesh's least repeat (eleven) moved them by up to 0.3%, or 2% in SbI3. A larger cell for the vibrations moved six crystals' entropies by up to 1.6%, and their lowest optical modes by up to 7%, but in 39 whose first cell had forces of over 0.04 eV/Å it moved the entropy by up to 6%, and in 17 of those a low mode by 10 to 58%. ", "For a random 30 early molecules of over 35 atoms, a longer search of the gas's shapes, from another seed, gained at most 0.6 kJ/mol (0.3% of the static energy). "], "spin": {"net_unpaired_electrons": "0", "about": "No other spin of the crystal's own molecule was calculated."}, "sublimation": [{"change": "Zn(C9H16NO2)2, crystal → Zn(C9H16NO2)2, gas", "static_energy_kJ_per_mol": {"rev-vdW-DF2": 169.2, "r²SCAN-D4": 158.6, "r²SCAN+rVV10": 183.9, "PBE0-D4": 141.4, "range": "42.5 kJ/mol, 26% of their mean size"}, "enthalpy_at_298_K_kJ_per_mol": {"rev-vdW-DF2": 164.9, "r²SCAN-D4": 154.3, "r²SCAN+rVV10": 179.6, "PBE0-D4": 137.1, "range": "42.5 kJ/mol, 27% of their mean size"}, "entropy_at_298_K_and_1_bar_J_per_mol_K": 323, "zero_point_change_kJ_per_mol": -6.9}], "vapour_pressure_over_the_crystal": {"°C": [25, 125, 175, 225], "log10_Pa": {"r²SCAN-D4": [-5.2, 1.6, 3.8, 5.6], "r²SCAN+rVV10": [-9.6, -1.7, 0.9, 2.9], "PBE0-D4": [-2.2, 3.8, 5.8, 7.4]}, "K_at_which_it_is_133_Pa_(1_Torr)": {"rev-vdW-DF2": 438, "r²SCAN-D4": 409, "r²SCAN+rVV10": 477, "PBE0-D4": 363, "range": "114 K, 27% of their mean size"}}, "parts_of_the_first_static_energy_kJ_per_mol": {"parting_the_rigid_molecules_in_rev-vdW-DF2": 183.9, "their_relaxing_in_the_gas_in_rev-vdW-DF2": -14.7, "the_D4_term_of_r²SCAN-D4": 96.0, "the_D4_term_of_PBE0-D4": 160.3}, "in_rev-vdW-DF2": {"mean_bonds_Å": {"measured": {"Zn–O": 1.949, "Zn–N": 2.002}, "relaxed_crystal": {"Zn–O": 1.975, "Zn–N": 1.996}, "gas": {"Zn–O": 1.963, "Zn–N": 1.974}}, "crystal": {"density_g_per_cm3": 1.43, "short_contacts_between_molecules_Å": {"O···H": 2.43, "C···H": 2.7, "H···H": 2.3, "Zn···C": 4.13}, "lowest_optical_modes_at_Γ_cm-1": "28 30 38 44 46 52 55 62 64 65 78 78", "space_group": "P2/c", "hall_symbol": "-P 2yc", "cell_Å_and_degrees": [10.107, 5.378, 19.364, 90.0, 116.442, 90.0], "fractional_sites": "Zn 0.0000 0.5480 0.7500; O 0.3615 0.4591 0.6599; O 0.0512 0.7707 0.8394; N 0.1908 0.3621 0.7926; C 0.2582 0.5209 0.9215; C 0.1559 0.7125 0.9066; C 0.2765 0.3588 0.8679; C 0.4281 0.6815 0.6505; C 0.1641 0.8705 0.9727; C 0.4027 0.1762 0.9020; C 0.2091 0.4965 0.6414; C 0.2225 0.1861 0.7439; C 0.1478 0.2597 0.6590; H 0.3383 0.4970 0.9817; H 0.3812 0.7367 0.5890; H 0.5472 0.6460 0.6726; H 0.4114 0.8376 0.6832; H 0.2546 0.8142 0.0282; H 0.0585 0.8573 0.9764; H 0.1781 0.0678 0.9614; H 0.3620 0.9836 0.8871; H 0.4596 0.1933 0.9651; H 0.4843 0.2076 0.8795; H 0.1462 0.5464 0.5794; H 0.1991 0.6550 0.6753; H 0.1832 0.9990 0.7500; H 0.3427 0.1743 0.7627; H 0.0276 0.2806 0.6387; H 0.1615 0.1050 0.6253"}, "gas": {"Zn(C9H16NO2)2": {"search": "The learned potential OrbMol-v2 relaxed 40 shaken starts, with any groups turned, and no other isomer tried. DFT relaxed the shape that it has in the crystal's start, and the potential's lowest. They ended within 0.3 kJ/mol.", "ligand_atoms_at_bonding_distance": "Zn has 2 N and 2 O", "dipole_D": 0.95, "symmetry_within_0.3_Å": {"symmetry_number": 2, "is_chiral": true}, "lowest_modes_cm-1": "5i 19 21 29 29 40 47 66 66 97 99 108", "structure_Å": "Zn -0.003 0.144 0.137; O -1.085 -3.642 2.917; O 1.105 2.767 -3.751; O -1.336 1.580 0.258; O 1.292 0.363 1.595; N -1.222 -1.402 0.270; N 1.249 0.232 -1.386; C -3.148 0.035 0.583; C 3.133 0.657 0.077; C -2.583 1.309 0.473; C 2.540 0.595 1.342; C -2.519 -1.241 0.485; C 2.536 0.484 -1.206; C -1.668 -3.436 4.195; C 1.654 4.067 -3.594; C -3.471 2.523 0.606; C 3.397 0.805 2.568; C -3.431 -2.440 0.640; C 3.472 0.604 -2.391; C -0.029 -2.712 2.656; C 0.033 2.526 -2.834; C -0.615 -2.729 0.179; C 0.675 0.064 -2.720; C 0.476 -2.926 1.242; C -0.436 1.091 -2.991; H -4.222 0.012 0.766; H 4.203 0.864 0.069; H -0.923 -3.567 5.003; H -2.465 -4.182 4.316; H -2.101 -2.420 4.279; H 2.465 4.171 -4.327; H 2.061 4.208 -2.573; H 0.894 4.850 -3.780; H -4.523 2.263 0.780; H -3.395 3.131 -0.310; H -3.109 3.149 1.436; H 3.327 -0.083 3.217; H 3.002 1.655 3.145; H 4.451 0.991 2.323; H -3.468 -3.034 -0.288; H -4.452 -2.117 0.875; H -3.073 -3.104 1.442; H 4.479 0.878 -2.056; H 3.112 1.366 -3.100; H 3.543 -0.350 -2.939; H 0.792 -2.861 3.388; H -0.401 -1.675 2.781; H -0.800 3.230 -3.036; H 0.378 2.708 -1.796; H -0.150 -2.831 -0.820; H -1.358 -3.532 0.276; H 0.234 -0.949 -2.785; H 1.433 0.141 -3.510; H 1.307 -2.220 1.069; H 0.883 -3.946 1.141; H -0.816 0.933 -4.015; H -1.278 0.933 -2.297"}}}, "doubts": ["Some of these results are doubtful; see the notes after them."], "notes_on_the_results": {"doubts": ["One k-point may be too few for the crystal's vibrations (its gap is 2.9 eV, and their cell has forces of up to 0.06 eV/Å), so the entropy and its lowest modes are less sure.", "Free Zn(C9H16NO2)2 has 1 mode under 15 cm⁻¹ in size. Unless it's only a group's turning, such a mode swings too far in the harmonic model, and each may overstate the pressure two to four times."]}, "run_times": ["r²SCAN single point on a molecule, to choose its spin, in VASP (57 atoms): 79 s on 16 vCPUs (AMD EPYC).", "rev-vdW-DF2 relaxation of a crystal and its cell in VASP (114 atoms): 378 s on 16 vCPUs (AMD EPYC).", "rev-vdW-DF2 force constants of a crystal by finite differences in VASP, 4 runs (228 atoms): 2,573 to 3,344 s each on 32 vCPUs (AMD EPYC, Intel Xeon).", "phonons and free energies from the force constants, in Phonopy (114 atoms): 4 s on 4 vCPUs (AMD EPYC).", "single points on a crystal, up to r²SCAN+rVV10, in VASP (114 atoms): 356 s on 16 vCPUs (Intel Xeon).", "single points on a crystal, up to PBE0, in VASP (114 atoms): 3,446 s on 16 vCPUs (AMD EPYC).", "rev-vdW-DF2 single point on a molecule in its crystal's shape, in VASP (57 atoms): 238 s on 16 vCPUs (AMD EPYC).", "a search of a molecule's shapes, with the learned potential OrbMol-v2 (57 atoms): 147 s on 8 vCPUs (Intel Xeon).", "rev-vdW-DF2 relaxation of a molecule in VASP, 2 runs (57 atoms): 1,278 to 2,788 s each on 16 vCPUs (AMD EPYC, Intel Xeon).", "rev-vdW-DF2 force constants of a molecule by finite differences in VASP, 6 runs (57 atoms): 1,520 to 2,838 s each on 16 vCPUs (AMD EPYC).", "single points on a molecule, up to r²SCAN+rVV10, in VASP (57 atoms): 762 s on 16 vCPUs (AMD EPYC).", "single points on a molecule, up to PBE0, in VASP (57 atoms): 394 s on 16 vCPUs (AMD EPYC)."]}